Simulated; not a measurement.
{"formula": "CdTe", "space_group": "F-43m", "property": "point defect", "of": {"defect": "N on Te's site"}, "method": {"name": "r²SCAN+rVV10 supercell at one k-point, searched from several starting structures in PBEsol, corrected for its size, and set against HSE06's band edges, with the energies of the states that are stable or nearly so from a larger supercell of 128 atoms", "program": "VASP 6.6.1, with our DFT code for the band edges and the permittivity, and pydefect 0.10.1 for the correction", "known_error": "Twenty-four acceptors' levels were 0.26 eV from measured ones on average, and mostly too deep; formation energies were 0.5 eV off for Schottky and Frenkel pairs, nearly all in halides, and a like calculation of neutral oxygen vacancies was 0.8 eV off; those tests had no larger supercell, with which 21 acceptors' error fell from 0.22 to 0.16 eV."}, "notes": ["Charges from +1 to −1 were calculated, in a supercell of 54 atoms whose images lie 13.8 Å apart. There, at one mean-value k-point, away from Γ, VASP relaxed eight defect structures with PBEsol, and then, with r²SCAN+rVV10, the best at each charge that the defect held. A relaxation stops, often at its first step in the second functional, once it is predicted to gain under 4 meV more in the first or 8 meV in the second, and that gain is counted. One that runs out of steps may have up to 50 meV left. The size correction (after Kumagai and Oba) uses a static permittivity of 10.5.", "N₂ is taken as no richer than at 1000 K and 1 bar, and all else is at 0 K.", "Only the nearest neighbours are listed, so longer bonds may be left out.", "The remaining notes are on the crystal's structure and ground state.", "Without spin–orbit coupling, a narrow gap in r²SCAN+rVV10 of a compound of Sb, Te, Hg or Tl can be too wide as well as too narrow.", "With spin–orbit coupling a gap in r²SCAN+rVV10 is usually too narrow, so it needn't be nearer the real one than the gap without."], "values": {"host_band_gap_eV": 1.57, "stable_charges": [0, -1], "transition_levels": [{"charges": "0/-1", "above_valence_band_eV": 0.07, "below_conduction_band_eV": 1.5, "kind": "shallow acceptor"}], "formation_energy_with_fermi_level_at_valence_band_top_eV": {"+1": 4.28, "0": 3.53, "-1": 3.61}, "formation_energy_with_fermi_level_in_mid_gap_eV": 2.82, "growth_for_these_energies": {"favours_the_defect": "most", "chemical_potentials_from_elements_at_0_K_eV": {"N": -1.03, "Te": -1.03}, "in_equilibrium_with": ["elemental Cd", "N₂ gas at 1000 K and 1 bar"]}}, "measured": ["Measured on CdTe (F-43m): defect level above the valence band 57 meV (for N, acceptor, Te site, hole concentration 2.75e17 cm-3, C-V and photoluminescence).", "Measured on CdTe (F-43m): defect level above the valence band 56 meV, or 0.056 eV (for N, acceptor, Te site, photoluminescence).", "Measured on CdTe (F-43m): defect level above the valence band 56 meV (for N, acceptor, photoluminescence).", "Measured on CdTe (F-43m): defect level above the valence band 56 meV, or 0.056 eV (for N, shallow acceptor, Te site).", "Measured on CdTe (F-43m): defect level above the valence band 57 meV, or 0.057 eV (for N, acceptor, Te site, hole concentration 2.75e17 cm-3, C-V and photoluminescence)."], "structure": {"cell": {"a": 6.52}, "sites": [["Cd", "4a", 0, 0, 0], ["Te", "4c", 0.25, 0.25, 0.25]], "relaxed_in": "r²SCAN+rVV10", "starting_structure": "a measured one from the Crystallography Open Database"}, "ground_state": {"method": "r²SCAN+rVV10", "program": "our DFT code", "energy_above_hull_meV_per_atom": 0, "magnetic_order": "none"}, "notes_on_the_results": {"notes": ["Aligned by the mean electrostatic potential, HSE06's valence-band top lies 0.22 eV below r²SCAN+rVV10's, and its conduction-band bottom 0.18 eV above r²SCAN+rVV10's, whose gap is 1.17 eV with the supercell's settings. These values leave out spin–orbit coupling, which narrows the ground state's gap by 0.26 eV. Unless it is said below, a deep level stays put while those edges move, so its depth changes by that edge's shift.", "With r²SCAN+rVV10, VASP also relaxed the states that are stable or nearly so in a larger supercell, of 128 atoms whose images lie 18.4 Å apart, and corrected them likewise. That changed their energies by −0.15 eV at −1. The results include those changes, while the structures and any other state's energy are the first cell's. Counting from the valence-band top, the first cell alone gave (0/−1) shallow, about 0.075 eV from the valence-band top by a hydrogen-like model. A still larger cell might move the formation energy by up to as much again, either way.", "The level (0/−1) is shallow: no deeper state of its hole was found by a search that began in PBEsol, and a hydrogen-like model with a calculated band mass of 0.6 free-electron masses binds it by roughly 0.075 eV. No positive state was found to be stable in the gap (though the crossing (+1/−1) lies only 0.34 eV inside the valence band).", "At a charge of −1, it has 4 Cd at 2.20 Å, where Te had 4 Cd at 2.82 Å.", "At a charge of +1 it or the atoms near it can rearrange, but the best such structure that was found misses being stable by 0.75 eV where it comes nearest: it has 1 Te at 2.17 Å and 3 Cd at 2.26 to 2.31 Å, where Te had 4 Cd at 2.82 Å, and lies 1.4 Å off the site, and one Te atom has moved 1.2 Å towards the defect's site."]}, "run_times": {"this_property": ["Our DFT code, r²SCAN single point, 2 runs (2 atoms): 2 s (5×5×5 k-mesh) and 3 s (8×8×8 k-mesh) on 4 vCPUs (Intel Xeon 6975P-C).", "Our DFT code, r²SCAN single point with band energies, 3 runs (2 atoms): from 3 s (7×7×7 k-mesh, bands at 4 k-points) to 5 s (5×5×5 k-mesh, bands at 2 k-points) on 4 vCPUs, summing to 12 s.", "Our DFT code, HSE06 single point (2 atoms, 6×6×6 k-mesh): 4 s on 16 vCPUs (AMD EPYC).", "Our DFT code, r²SCAN DFPT Γ-point phonons, permittivity and Born charges with their ground state (2 atoms, 7×7×7 k-mesh, 10×10×10 k-mesh for the density and further k-points of its own for the field's response): 36 s on 4 vCPUs (AMD EPYC).", "pydefect, finite-size charge corrections, 8 runs: 2 s each on 4 vCPUs, summing to 16 s.", "Its runs, timed or not, include those on the perfect crystal, and any on an element, but not those behind its hull of competing phases."]}}